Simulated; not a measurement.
{"formula": "Sr3CrSb2O9", "space_group": "P-3m1", "property": "magnetocrystalline anisotropy and orbital moments", "method": {"name": "r²SCAN with spin–orbit coupling, by second variation with a local stand-in for r²SCAN's exchange–correlation kernel in the spins' response", "program": "dft", "known_error": "On 20 ferromagnetic metals in our tests, given their measured structures and orders, it had the measured easy direction for 15 and the anisotropy constant within a factor of two for 10, but another order can reverse its sign."}, "notes": ["The finest k-mesh has 1,944 points, with 113 empty bands and a smearing of 0.1 eV.", "The remaining notes are on the crystal's structure and ground state.", "r²SCAN+U can choose the wrong magnetic order, or give one to a crystal that really has none."], "caution": "The crystal's structure or ground state is in some doubt; see the notes after the results.", "values": {"anisotropy_constant_MJ_per_m3": null}, "structure": {"cell": {"a": 5.681, "c": 6.974}, "sites": [["Sr", "1a", 0, 0, 0], ["Sr", "2d", "1/3", "2/3", 0.3426], ["Cr", "1b", 0, 0, 0.5], ["Sb", "2d", "1/3", "2/3", 0.8247], ["O", "3e", 0.5, 0, 0], ["O", "6i", 0.1665, 0.8335, 0.6667]], "relaxed_in": "r²SCAN+U (U = 1 eV on Cr)", "starting_structure": "a calculated one from the Alexandria database"}, "ground_state": {"method": "r²SCAN+U", "program": "dft", "energy_above_hull_meV_per_atom": 93, "magnetic_order": "ferromagnetic"}, "notes_on_the_results": {"notes": ["None of the figures below is given as a value, since it is an oxide or a halide that comes out as a metal, which is often false and then spoils the anisotropy.", "Spin–orbit coupling is added to the collinear state by second variation. In r²SCAN the spin moments within atomic spheres are Cr 2.62, Sb 0.03 μB. This calculation leaves out the U, so its moments and gap differ from the ground state's. The net spin moment gives μ₀M = 0.21 T.", "The easy axis comes out as c. Spins at right angles to it, along a, cost 0.050 meV per magnetic atom more, so K = 0.041 MJ/m³, to within about 0.005 from the k-points and their smearing.", "Orbital moments within atomic spheres, in second variation, with the spins along c and then along a, and positive where parallel to the atom's spin: Cr −0.030 and −0.030 μB.", "The remaining notes are on the crystal's structure and ground state.", "The ground state's Fermi level lies about 1.4 eV above a gap of about 0.6 eV, with 1 electron between them for every 15 atoms.", "The crystal comes out as a metal with its U, which suits insulators: a U favours moments, and an order of charges or orbitals that would open a gap can be missed."]}, "run_times": {"this_property": ["r²SCAN single point with force-theorem magnetic anisotropy, 2 runs (15 atoms, 243 k-points, spin-polarised): 28 s and 89 s (1,944-point k-mesh for the non-self-consistent bands) on 16 vCPUs (AMD EPYC).", "pymatgen, Ewald sums of magnetic dipoles: 1 s on 4 vCPUs (AMD EPYC).", "Together these used 31 vCPU-minutes."]}}